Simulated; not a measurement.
{"formula": "LiPbLaCl6", "space_group": "P-31c", "property": "orbital make-up of the electronic states", "method": {"name": "r²SCAN+rVV10, with Löwdin's projections of the states", "program": "our DFT code", "known_error": "In our tests on 61 crystals, our DFT code and VASP agreed within 0.05 eV on a centre and 1 point on a share nine times in ten, but another choice of orbitals often changes a share by 10 to 60% of itself, and typically moves a centre by 0.1 eV, or by 0.3 for an early metal's d and 0.7 for a metal's p."}, "notes": ["Our DFT code projects the states on free atoms' orbitals, made orthogonal by Löwdin's method, and our own script averages over energy, so counts and shares are approximate.", "A shell's centre is the mean energy of the middle 80% of its filled states, over all its element's atoms, and its marks are the means around their 10% and 90% points. Its count includes its share of the bonds, so a formally empty shell has one too.", "Energies are from the valence-band top, and states are counted down to −12 eV, or −17 for Pb 6s, Pb 6p, La 5d and Cl 3p. A shell may have gaps between its marks, so its centre is a mean and needn't be a level. Weight in a distant band can pull a mark far out, and the centre too.", "The shares of the highest filled and the lowest empty state are means over any states that are degenerate with them. Those within 0.3 eV can differ, since a flatter band nearby can outweigh that state.", "The rest of the states lies in shells that aren't named, such as most elements' outer s, or in no orbital, as between the atoms. Most metals' empty p shells aren't projected on, so their neighbours' counts and shares take in part of that weight.", "The d shell of La is wide enough to take in part of the neighbours' states, so its weight in the filled states can be too high.", "The f shell of La is empty in the free atom, so its count is mixed in from other states, and its weight in the filled states depends much on the projection.", "r²SCAN puts the empty f levels of La too low, so their share of the lowest empty states can be too high.", "These states are calculated without spin–orbit coupling, which would split Pb 6p.", "The remaining notes are on the crystal's structure and ground state.", "Without spin–orbit coupling, the gap in r²SCAN+rVV10 of a halide of Tl or Pb is typically about 10% too narrow.", "With spin–orbit coupling a gap in r²SCAN+rVV10 is usually too narrow, so it needn't be nearer the real one than the gap without."], "structure": {"cell": {"a": 6.845, "c": 12.384}, "sites": [["Li", "2c", "1/3", "2/3", 0.25], ["Pb", "2b", 0, 0, 0], ["La", "2d", "2/3", "1/3", 0.25], ["Cl", "12i", 0.0244, 0.3632, 0.1291]], "relaxed_in": "r²SCAN+rVV10", "starting_structure": "a calculated one from the Alexandria database"}, "values": {"filled_shells": {"Pb 6s": {"electrons_per_atom": 2.0, "centre_eV": -5.79, "lower_mark_eV": -7.3, "upper_mark_eV": -0.4}, "Pb 6p": {"electrons_per_atom": 1.2, "centre_eV": null, "lower_mark_eV": null, "upper_mark_eV": -1.8}, "La 5d": {"electrons_per_atom": 1.5, "centre_eV": null, "lower_mark_eV": null, "upper_mark_eV": -1.2}, "La 4f": {"electrons_per_atom": 0.2, "centre_eV": -1.34, "lower_mark_eV": -2.3, "upper_mark_eV": -0.6}, "Cl 3p": {"electrons_per_atom": 5.5, "centre_eV": -1.71, "lower_mark_eV": -2.9, "upper_mark_eV": -0.8}}, "shares_within_0.3_eV_of_the_valence_band_top_percent": {"Cl 3p": 77, "Pb 6s": 19, "La 5d": 1, "La 4f": 1, "the rest": 2}, "shares_within_0.3_eV_of_the_conduction_band_bottom_percent": {"La 4f": 89, "Pb 6p": 5, "La 5d": 2, "Cl 3p": 2, "the rest": 2}, "shares_of_the_highest_filled_state_percent": {"Cl 3p": 78, "Pb 6s": 19, "La 4f": 1, "the rest": 1}, "shares_of_the_lowest_empty_state_percent": {"La 4f": 68, "Pb 6p": 19, "La 5d": 7, "Cl 3p": 1, "the rest": 4}}, "ground_state": {"method": "r²SCAN+rVV10", "program": "our DFT code", "energy_above_hull_meV_per_atom": 90, "magnetic_order": "none"}, "notes_on_the_results": {"notes": ["Part of Pb 6p lies far down, among the s bands, which pull its lower mark down to −13.9 eV, and can pull its centre too, which comes out at −4.32 eV, so neither is given as a value.", "Part of La 5d lies far down, among the s bands, which pull its lower mark down to −14.0 eV, and can pull its centre too, which comes out at −3.85 eV, so neither is given as a value."]}, "run_times": {"this_property": ["Our DFT code, r²SCAN+rVV10 single point with density of states (18 atoms, 75 k-points, 500-point k-mesh for the density of states): 35 s on 16 vCPUs (Intel Xeon)."]}}